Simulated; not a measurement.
{"formula": "Co5Ru", "space_group": "Cm", "property": "relaxed structure and formation energy", "method": {"name": "r²SCAN", "program": "dft", "known_error": "On magnetic metals in our tests, it missed measured formation enthalpies by 0.08 eV per atom and volumes by 2% on average. Its competing phases and elements may have used any of our builds. Put on one zero, their energies agreed within 0.13 meV per atom in nine of ten, but about one magnetic run in fifty ended in another state."}, "notes": ["A learned potential took the relaxation's first steps, and DFT finished it. No distortion of lower symmetry was looked for, except any that an order of spins or orbitals brings, so the crystal may be unstable against one.", "The hull is built from a list of measured and predicted phases of these elements, in the same method. Most of those were relaxed by a learned potential and then loosely by DFT, which in a few left the potential's cell as it was.", "In our tests the cohesive energies of 22 transition metals missed by 0.4 eV per atom on average, and a compound carries its elements' errors in proportion.", "The states at the Fermi level are averaged over about 0.1 eV.", "A label such as Co1 counts that element's sites, in the structure's order.", "The formation energy is relative to ferromagnetic fcc Co (lower in r²SCAN than its usual form) and hcp Ru.", "Our list of phases has no other structure of this formula, so none was compared.", "r²SCAN puts the magnetic metals Cr, Fe and Co too low in energy beside many of their compounds, so one that has been made can seem unstable, most of all where that element is among its competing phases. In our tests, the formation energies of CoSb, Co₂P, Zr₂Co, HfCo₂, FeGe, FeSi and Cr₃Si lay about 0.1 to 0.2 eV per atom above measured ones, but those of Pt's alloys with Cr or Fe (CrPt₃, FePt, FePt₃ and Fe₃Pt) lay about as far below.", "r²SCAN can give a metal moments that are too large, or that the real one lacks, and can choose the wrong order."], "values": {"formation_energy_eV_per_atom": 0.114, "energy_above_hull_meV_per_atom": 114, "cohesive_energy_eV_per_atom": 4.87, "band_gap_eV": 0.0, "states_at_fermi_level_per_eV_per_atom": 0.65, "unenhanced_sommerfeld_coefficient_mJ_per_K2_per_mol_of_atoms": 1.53, "density_g_per_cm3": 9.69, "volume_Å3_per_atom": 11.3, "magnetic_order": "ferromagnetic", "kind_of_order_is_decided_in_this_method": true, "net_moment_μB_per_formula_unit": 9.5, "dimensions_of_bonding": 3, "is_polar": true, "nearest_neighbours_Å": {"Co–Co": 2.41, "Co–Ru": 2.51}, "neighbours": {"Co1": "9 Co (4 at 2.51, 4 at 2.54 and 1 at 2.58 Å) and 3 Ru (2 at 2.51 and 1 at 2.55 Å) [anticuboctahedron]", "Co2": "10 Co at 2.42 to 2.66 Å and 2 Ru at 2.55 Å [anticuboctahedron]", "Co3": "10 Co at 2.41 to 2.66 Å and 2 Ru at 2.59 Å [anticuboctahedron]", "Co4": "10 Co at 2.41 to 2.56 Å and 2 Ru at 2.57 Å [anticuboctahedron]", "Co5": "11 Co at 2.48 to 2.56 Å and 1 Ru at 2.54 Å [anticuboctahedron]", "Ru": "10 Co at 2.51 to 2.59 Å and 2 Ru at 2.54 Å [anticuboctahedron]"}, "lowest_mixture_of_other_formulas": [{"formula": "Co", "share_of_atoms": 0.833}, {"formula": "Ru", "share_of_atoms": 0.167}], "energy_above_that_mixture_meV_per_atom": 114}, "structure": {"cell": {"a": 9.32, "b": 2.535, "c": 5.953, "beta": 105.35}, "sites": [["Co", "2a", 0, 0, 0], ["Co", "2a", 0.0502, 0, 0.5936], ["Co", "2a", 0.3433, 0, 0.6574], ["Co", "2a", 0.3896, 0, 0.2773], ["Co", "2a", 0.6718, 0, 0.3357], ["Ru", "2a", 0.7179, 0, 0.934]], "relaxed_in": "r²SCAN", "before_relaxation": {"source": "a calculated one from the Alexandria database", "space_group": "Cm", "cell": {"a": 9.285, "b": 2.556, "c": 6.007, "beta": 104.73}, "sites": [["Co", "2a", 0, 0, 0], ["Co", "2a", 0.0538, 0, 0.5997], ["Co", "2a", 0.3382, 0, 0.6584], ["Co", "2a", 0.3937, 0, 0.2794], ["Co", "2a", 0.669, 0, 0.3358], ["Ru", "2a", 0.7216, 0, 0.9391]]}}, "run_times": {"relaxation_and_ground_state": ["The learned potential PET-OMat, first guess at the structure, which DFT may not use (6 atoms): 10 s on 4 vCPUs (AMD EPYC).", "r²SCAN single point, 20 runs (6 atoms): from 6 s (144 k-points, spin-polarised) to 55 s (480 k-points, spin-polarised, light settings) on 4 vCPUs (AMD EPYC), summing to 5.9 min.", "r²SCAN single point, 25 runs (spin-polarised): from 6 s to 72 s (both of those: 12 atoms, 240 k-points, light settings) on 16 vCPUs, summing to 6.5 min.", "r²SCAN relaxation, 4 runs (spin-polarised): from 13 s (6 atoms, 576 k-points, 7 steps) to 2.1 min (12 atoms, 324 k-points, 7 steps) on 16 vCPUs, summing to 3.4 min.", "r²SCAN single point with band energies, 2 runs (6 atoms, 1,500 k-points, spin-polarised): 20 s (bands at 436 k-points) and 2.5 min (bands at 437 k-points) on 16 vCPUs.", "Together these used 3.8 vCPU-hours."]}}